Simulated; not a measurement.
{"formula": "MgZn3Se4", "space_group": "P-43m", "property": "a dopant's or impurity's charge states, levels and formation energy", "of": {"defect": "Er on Mg's site"}, "series": ["Guests on Mg's site in MgZn3Se4 (P-43m)", "Er on Mg's site in different crystals"], "results": {"r²SCAN": {"method": {"name": "r²SCAN supercell at one k-point, searched from several starting structures in PBEsol, corrected for its size, and set against HSE06's band edges, with the energies of the states that are stable or nearly so from a larger supercell of 96 atoms, with the 4f electrons of Er held in the core, as many as Er³⁺ has", "program": "VASP 6.6.1 for the supercells and the alignment of the band edges, and our DFT code for the host's permittivities, gap in HSE06 and competing phases, with our own scripts for the search, the relaxations and the size correction", "known_error": "As it's run here, 16 levels of single donors were 0.12 eV from measured ones on average, or 39% of their mean depth. It gave no value for 4 more, which may be the harder ones. The tests of the method as it's run here weren't blind: the calculation, and our rules for which values count, were refined after results on those cases had been seen, though nothing was fitted to them. With earlier builds and no larger supercell, a blind test missed our pass mark on 20 donors, whose depths were 0.15 eV from measured ones on average (75% of the mean depth). Any level at which the 4f shell of Er gains or loses an electron is missing, and so is any charge that needs one. Formation energies were checked only for 8 interstitial 3d metals in Si, and were 0.43 eV (16%) from measured ones on average, and mostly too low.", "formation_energies": "They are VASP's, all raised by 0.04 eV, which is our DFT code's difference from it on single points at a charge of +1, each with its own elements. That is because VASP's PAW files here are lighter."}, "values": {"host_band_gap_in_HSE06_eV": 2.64, "stable_charges": [1, 0], "transition_levels": [{"charges": "+1/0", "rests_on": "a hydrogen-like model with r²SCAN's band mass", "above_valence_band_eV": 2.61, "below_conduction_band_eV": 0.03, "kind": "shallow donor"}], "formation_energy_with_fermi_level_at_valence_band_top_eV": {"+1": -0.56, "0": 2.05, "-1": 5.16}, "formation_energy_with_fermi_level_in_mid_gap_eV": 0.76, "growth_for_these_energies": {"favours_the_defect": "most", "chemical_potentials_from_elements_at_0_K_eV": {"Er": -2.82, "Mg": -1.24}, "in_equilibrium_with": ["the phases into which the crystal would decompose, in its place", "elemental Zn", "solid ZnSe from the Materials Project", "solid MgSe from the Materials Project", "solid Er₂MgSe₄ from the Materials Project"]}}, "bader_charges": {"method": "Bader's partition of r²SCAN's density in our DFT code, on VASP's structures and spins, in units of e. They are usually much smaller than formal charges.", "by_the_cell's_charge": {"+1": {"guest": 1.88, "atom_that_it_replaces": 1.64, "nearest_neighbours": [{"element": "Se", "count": 4, "mean_charge": -0.98, "in_the_perfect_crystal": -1.04}]}}}, "second_code": {"method": "Our DFT code repeated the stable states in r²SCAN as single points on VASP's structures and spins, with its own PAW files and its own energies of the elements. It then searched each for a lower electronic state, with the spin free and the atoms held. The structures, the band edges, any change in a larger supercell and any hydrogen-like estimate are taken from the first calculation, so those aren't checked.", "formation_energy_from_the_elements_in_mid_gap": {"VASP_eV": -0.86, "dft_eV": -0.82, "difference_as_percent": 4.3}, "search_by_charge": {"+1": "It found no state more than 0.05 eV lower."}}}, "HSE06": {"method": {"name": "HSE06 supercell at one k-point, with the atoms relaxed from where r²SCAN left them after a search in PBEsol, and corrected for its size, with r²SCAN's changes of energy in a larger supercell of 96 atoms, with the 4f electrons of Er held in the core, as many as Er³⁺ has", "program": "Our DFT code, after the semilocal runs in VASP 6.6.1, with our own scripts for the search, the relaxations and the size correction", "known_error": "As it's run here, 19 levels of single donors were 0.10 eV from measured ones on average, or 32% of their mean depth. It gave no value for 1 more, which may be the harder ones. The tests of the method as it's run here weren't blind: the calculation, and our rules for which values count, were refined after results on those cases had been seen, though nothing was fitted to them. With an earlier build of VASP, no larger supercell and the atoms held, a blind test missed our pass mark on 20 donors, whose depths were 0.13 eV from measured ones on average (59% of the mean depth). Any level at which the 4f shell of Er gains or loses an electron is missing, and so is any charge that needs one."}, "values": {"host_band_gap_eV": 2.64, "stable_charges": [1, 0], "transition_levels": [{"charges": "+1/0", "rests_on": "a hydrogen-like model with r²SCAN's band mass", "above_valence_band_eV": 2.61, "below_conduction_band_eV": 0.03, "kind": "shallow donor"}]}}, "DD-RSH-CAM": {"method": {"name": "DD-RSH-CAM supercell at one k-point, with the atoms relaxed from where r²SCAN left them after a search in PBEsol, and corrected for its size, with r²SCAN's changes of energy in a larger supercell of 96 atoms, with the 4f electrons of Er held in the core, as many as Er³⁺ has", "program": "Our DFT code, after the semilocal runs in VASP 6.6.1, with our own scripts for the search, the relaxations and the size correction", "known_error": "As it's run here, 20 levels of single donors were 0.15 eV from measured ones on average, or 50% of their mean depth, and mostly too deep. The tests of the method as it's run here weren't blind: the calculation, and our rules for which values count, were refined after results on those cases had been seen, though nothing was fitted to them. With an earlier build of VASP, no larger supercell and the atoms held, a blind test missed our pass mark on 17 donors, whose depths were 0.19 eV from measured ones on average (79% of the mean depth). Any level at which the 4f shell of Er gains or loses an electron is missing, and so is any charge that needs one."}, "values": {"host_band_gap_eV": 3.37, "stable_charges": [1, 0], "transition_levels": [{"charges": "+1/0", "rests_on": "a hydrogen-like model with r²SCAN's band mass", "above_valence_band_eV": 3.34, "below_conduction_band_eV": 0.03, "kind": "shallow donor"}]}}}, "agreement": "The functionals r²SCAN, HSE06 and DD-RSH-CAM agree that this defect can turn positive (a donor level), and that it is stable at a charge of +1 and 0. A level counts here however deep it is, and needn't dope the crystal. The one level that can be compared is (+1/0): r²SCAN, HSE06 and DD-RSH-CAM make it shallow by the same hydrogen-like model, and differ by under 1% of the gap. These results aren't independent: the hybrids start from r²SCAN's structures and spins, or from each other's, and try no other charge, and r²SCAN takes HSE06's band edges.", "formation_energy_from_the_elements_in_mid_gap": {"about": "The guest comes from its element at 0 K, and any atom that it replaces returns to its own, so no compound limits their chemical potentials. The Fermi level is in the middle of HSE06's gap, and each method has its own lowest charge there. The elements have r²SCAN's structures and magnetic orders in each method, but for weak moments and moves worth under 0.05 eV, and any change that r²SCAN found in a larger supercell is added in each. Unless it's noted otherwise, the r²SCAN and rev-vdW-DF2 values are VASP's, shifted by our DFT code's difference from it on single points in r²SCAN. The HSE06 value comes from the same code and supercells as its levels, with no dispersion forces. The rev-vdW-DF2 value comes from single points in VASP on r²SCAN's structures and spins, at each charge within 0.5 eV of the lowest in r²SCAN. HSE06's and rev-vdW-DF2's formation energies haven't been checked against measurements. The 4f electrons of Er are held in the core, in the metal too, which may move all these values alike by some tenths of an eV.", "r²SCAN": {"program": "VASP, shifted towards our DFT code", "charge": 1, "energy_eV": -0.82}, "HSE06": {"program": "our DFT code", "charge": 1, "energy_eV": -0.86, "by_charge_with_fermi_level_at_valence_band_top_eV": {"+1": -2.18}}, "rev-vdW-DF2": {"program": "VASP, shifted towards our DFT code", "charge": 1, "energy_eV": -0.53}, "agreement": {"on_the_sign": "they agree", "spread_eV": 0.33, "spread_as_percent_of_the_mean_size": 45}}, "explaining_quantities": {"about": "These are for the first supercell, and the charges that came out stable, except those whose energy is only an estimate. Each functional relaxes from the last one's structure, and stops once it's predicted to gain under 8 meV more (16 in r²SCAN, after its first step), so distances may be a few hundredths of an Å off its own minimum, or still the last one's. One k-point can split bonds that should be equal, by as much as 6% for a soft centre in a narrow gap, and so a splitting of that size doesn't show a real distortion. A guest's move off its site may be false too. Orbitals are Kohn–Sham ones at the supercell's one k-point, which misses the band edges, and count from that functional's own valence-band top with no correction for the cell's charge, so they aren't transition levels. The nearest atoms needn't all be bonded.", "host_band_edges_on_r²SCAN's_structure_with_the_mean_potentials_aligned": {"r²SCAN": {"valence_band_top_eV": 0.0, "conduction_band_bottom_eV": 2.12}, "HSE06": {"valence_band_top_eV": -0.35, "conduction_band_bottom_eV": 2.29}}, "host_static_permittivity_in_r²SCAN_principal_values": [8.8, 8.8, 8.8], "r²SCAN": {"moments_and_shares": "within VASP's atomic spheres", "nearest_atoms_of_the_replaced_atom_Å": {"Se": [2.54, 2.54, 2.54, 2.54]}, "by_charge": {"+1": {"nearest_atoms_Å": {"Se": [2.69, 2.69, 2.69, 2.7]}, "guest_off_its_site_Å": 0.02, "largest_move_of_a_host_atom_Å": 0.16, "the_cell's_moment_μB": 0, "highest_filled_orbital": {"eV": -0.48, "percent_on_the_guest": 1}, "lowest_empty_orbital": {"eV": 3.3, "percent_on_the_guest": 69}}}}, "HSE06": {"moments_and_shares": "Hirshfeld's and Voronoi's, in our DFT code", "nearest_atoms_of_the_replaced_atom_Å": {"Se": [2.54, 2.54, 2.54, 2.54]}, "by_charge": {"+1": {"nearest_atoms_Å": {"Se": [2.69, 2.68, 2.69, 2.69]}, "guest_off_its_site_Å": 0.01, "largest_move_of_a_host_atom_Å": 0.15, "the_cell's_moment_μB": 0, "highest_filled_orbital": {"eV": -0.51, "percent_on_the_guest": 0}, "lowest_empty_orbital": {"eV": 3.92, "percent_on_the_guest": 45}}}}, "DD-RSH-CAM": {"moments_and_shares": "Hirshfeld's and Voronoi's, in our DFT code", "nearest_atoms_of_the_replaced_atom_Å": {"Se": [2.53, 2.53, 2.53, 2.53]}, "by_charge": {"+1": {"nearest_atoms_Å": {"Se": [2.68, 2.69, 2.69, 2.69]}, "guest_off_its_site_Å": 0.01, "largest_move_of_a_host_atom_Å": 0.17, "the_cell's_moment_μB": 0, "highest_filled_orbital": {"eV": -0.51, "percent_on_the_guest": 0}, "lowest_empty_orbital": {"eV": 4.54, "percent_on_the_guest": 45}}}}}, "structure": {"host": {"relaxed_in": "r²SCAN", "relaxed_by": "our DFT code", "cell": {"a": 5.738}, "sites": [["Mg", "1a", 0, 0, 0], ["Zn", "3c", 0, 0.5, 0.5], ["Se", "4e", 0.2562, 0.2562, 0.2562]], "starting_structure": "an ordered model of a disordered alloy, made by putting other elements into a structure from the Materials Project or the Crystallography Open Database and relaxing it with the learned potential PET-OMat"}, "defect_in_r²SCAN": {"supercell_vectors_Å": [[-5.738, -5.738, 5.738], [-5.738, 5.738, 5.738], [-5.738, 0.0, -11.475]], "the_16_nearest_atoms_from_the_guest_by_charge_Å": {"+1": [["Se", -1.54, 1.55, -1.57], ["Se", 1.57, 1.55, 1.54], ["Se", -1.55, -1.57, 1.55], ["Se", 1.56, -1.57, -1.56], ["Zn", -2.91, 0.01, 2.9], ["Zn", 0.0, 2.92, 2.91], ["Zn", -2.91, 2.92, 0.0], ["Zn", -2.92, -2.91, -0.06], ["Zn", 0.05, -2.92, 2.91], ["Zn", 2.93, -0.05, 2.91], ["Zn", -0.04, -2.91, -2.93], ["Zn", 2.92, 0.01, -2.92], ["Zn", 0.03, 2.91, -2.94], ["Zn", -2.91, -0.03, -2.94], ["Zn", 2.93, -2.92, 0.03], ["Zn", 2.95, 2.91, -0.04]]}}}, "notes": {"on all the methods": ["Charges from +1 to −3 were calculated, in a supercell of 48 atoms whose images lie 9.9 Å apart. There, at one mean-value k-point, away from Γ, VASP relaxed 44 defect structures with PBEsol, and then, with r²SCAN, the best at each charge that the defect held. A relaxation stops, often at its first step in the second functional, once it is predicted to gain under 4 meV more in the first or 8 meV in the second (16 after its first step), and that gain is counted. One that runs out of steps may have up to 50 meV left. The size correction (after Kumagai and Oba) uses a static permittivity of 8.8. Of the structures in PBEsol, 16 began from random distortions, at charges of +1 and −1. Where PBEsol left other forms near the best there, the lowest few were relaxed in r²SCAN too. Last, eight in PBEsol began from the best structure of a nearby charge. That stage found no clearly lower state that is counted.", "The 4f electrons of Er are held in the core, so any band edge, level or trapping that they would bring is left out.", "Only the nearest neighbours are listed, so longer bonds may be left out.", "Every value leaves out spin–orbit coupling, which in r²SCAN narrows the host's gap by 0.12 eV (6%).", "The host was relaxed with its symmetry kept. On a coarser k-mesh that both codes took, VASP's gap with the supercell's PAW files differs from our DFT code's in HSE06 by −0.017 eV (−0.7%), and in DD-RSH-CAM by −0.040 eV (−1.2%).", "DD-RSH-CAM's share of exact exchange comes from the electronic permittivity in r²SCAN, and wasn't made self-consistent. Fitted to the screening in the random-phase approximation on r²SCAN's bands, its inverse range is 1.21 Å⁻¹.", "The search can still miss a lower structure. In 91 settled defects of a random sample, twelve further random starting structures at each charge that they held lowered the least energy at some Fermi level by over 0.1 eV in 11, in r²SCAN's first supercell. The median of those falls was 0.4 eV (17% of the gap), and the largest 1.9 eV. Counting unstable charges too, 27 of 424 states fell by over 0.1 eV. This record's values include no such further random structures.", "To scale any error here, 0.1 eV is 3.8% of this crystal's gap in HSE06. The tests and other runs of ours that the methods' notes cite mostly used earlier builds of the programs."], "on r²SCAN": ["Aligned by the mean electrostatic potential, HSE06's valence-band top lies 0.35 eV below r²SCAN's, and its conduction-band bottom 0.17 eV above r²SCAN's, whose gap is 2.12 eV with the supercell's settings. Unless it is said below, a deep level stays put while those edges move, so its depth changes by that edge's shift.", "With r²SCAN, VASP also relaxed the states that are stable or nearly so in a larger supercell, of 96 atoms whose images lie 14.1 Å apart, and corrected them likewise. That changed their energies by −0.02 eV at +1. The results include those changes, while the structures are the first cell's. Any other charge takes the change of the nearest one that was repeated. Counting from the valence-band top, the first cell alone gave (+1/0) shallow, about 0.028 eV from the conduction-band bottom by a hydrogen-like model.", "The level (+1/0) is shallow: no deeper state of its electron was found by a search that began in PBEsol, and a hydrogen-like model with a calculated band mass of 0.16 free-electron masses binds it by roughly 0.028 eV. No negative state was found to be stable in the gap (though the crossing (+1/−1) lies only 0.22 eV inside the conduction band).", "At a charge of +1, it has 4 Se at 2.69 Å, where Mg had 4 Se at 2.55 Å.", "At a charge of −1 it or the atoms near it can rearrange, but the best such structure that was found misses being stable by 0.47 eV where it comes nearest: it has 4 Se at 2.70 to 2.81 Å and 2 Zn at 2.99 Å, where Mg had 4 Se at 2.55 Å, and lies 0.3 Å off the site, and 2 Zn atoms have moved 1.0 Å towards the defect's site.", "These energies put the crystal 14 meV per atom above its competing phases of other formulas, which is within the functional's error, so it is taken as level with them, which narrows the chemical potentials' range or fixes them.", "With the Fermi level at the valence-band top, the formation energy is 8.93 eV at a charge of −2 and 12.01 eV at −3. By these runs those charges are never stable, and in a larger cell the defect may not keep them.", "With the Fermi level less than 0.56 eV above the valence-band top its energy is below zero, so it would form until it had pushed the Fermi level back.", "HSE06 often makes so wide a gap too narrow, by a few tenths of an eV or, in the widest, by over 2 eV, so levels may lie further from one edge or both than is given, and one just inside the true gap may be missed. The edges' error also passes into the formation energies of charged states, and of those with a shallow or localised carrier.", "The chemical potentials rest on energies at 0 K in r²SCAN, by our DFT code, of the elements, the host and any competing phases, each relaxed within its symmetry and searched for lower magnetic states in small cells. Those phases were picked from lists of known and predicted crystals by earlier calculations and learned potentials' estimates, so one may have been missed. Unmeasured cells that seem to be only the host with a little of the guest weren't counted.", "In our DFT code's runs too the 4f electrons of Er were held in the core, which can put a potential that is counted from the metal some tenths of an eV off."], "on HSE06": ["Our DFT code then relaxed the perfect cell and five of the defect's structures in HSE06, on the same lattice. The perfect cell's atoms hardly moved. The valence-band top and the gap of 2.64 eV are HSE06's by our DFT code for the crystal's own cell, whose atoms were relaxed likewise, but on a k-mesh and with its symmetry kept. That hardly changed the gap.", "At each structure's end our DFT code searched for a lower electronic state, with the net spin free. The atoms were held in that search, so it can miss a state that is lower only once they have moved. For the states that count it found none more than 0.03 eV lower.", "With r²SCAN, VASP also relaxed the states that are stable or nearly so in a larger supercell, of 96 atoms whose images lie 14.1 Å apart, and corrected them likewise. That changed their energies by −0.02 eV at +1. HSE06 wasn't run in that cell, and its energies at those charges are given the same changes. Any other charge takes the change of the nearest one that was repeated.", "As the Fermi level rises through the gap, the defect's charge goes from +1 to 0. (+1/0) is shallow: no deeper state of its electron was found, and a hydrogen-like model with a calculated band mass of 0.16 free-electron masses binds it by roughly 0.028 eV. No negative state was found to be stable in the gap (though the crossing (+1/−1) lies only 0.32 eV inside the conduction band).", "Counting from the valence-band top, the study from r²SCAN's energies, in the same gap, has (+1/0) shallow, about 0.028 eV from the conduction-band bottom by a hydrogen-like model.", "At a charge of +1, it has 4 Se at 2.69 Å, where Mg had 4 Se at 2.55 Å.", "At a charge of −1 it can rearrange, but the best such structure that was found misses being stable by 0.67 eV where it comes nearest: it has 4 Se at 2.70 to 2.80 Å and 2 Zn at 3.02 Å, where Mg had 4 Se at 2.55 Å, and lies 0.3 Å off the site, and 2 Zn atoms have moved 1.0 Å towards the defect's site.", "The defect's own relaxation in HSE06 gained 0.01 eV at +1, 0.01 eV at 0, 0.02 eV at −1, 0.02 eV at −2 and 0.02 eV at −3.", "A shallow level's depth isn't the hybrid's own, since the model takes the mass and permittivity that the study in r²SCAN used. HSE06 often makes so wide a gap too narrow, by a few tenths of an eV or, in the widest, by over 2 eV, so levels may lie further from one edge or both than is given, and one just inside the true gap may be missed."], "on DD-RSH-CAM": ["Our DFT code then relaxed the perfect cell and five of the defect's structures in DD-RSH-CAM, on the same lattice. The perfect cell's atoms moved by up to 0.02 Å, which gained 0.03 eV, and the defect's structures were given the same moves beforehand. The valence-band top and the gap of 3.37 eV are DD-RSH-CAM's by our DFT code for the crystal's own cell, whose atoms were relaxed likewise, but on a k-mesh and with its symmetry kept. That widened the gap by 0.01 eV. DD-RSH-CAM's share of exact exchange falls from 100% at short range to 17% at long range, which is the inverse of the crystal's electronic permittivity, and is half way between at 0.4 Å.", "At each structure's end our DFT code searched for a lower electronic state, with the net spin free. The atoms were held in that search, so it can miss a state that is lower only once they have moved. For the states that count it found none more than 0.03 eV lower.", "With r²SCAN, VASP also relaxed the states that are stable or nearly so in a larger supercell, of 96 atoms whose images lie 14.1 Å apart, and corrected them likewise. That changed their energies by −0.02 eV at +1. DD-RSH-CAM wasn't run in that cell, and its energies at those charges are given the same changes. Any other charge takes the change of the nearest one that was repeated.", "As the Fermi level rises through the gap, the defect's charge goes from +1 to 0. (+1/0) is shallow: no deeper state of its electron was found, and a hydrogen-like model with a calculated band mass of 0.16 free-electron masses binds it by roughly 0.028 eV. No negative state was found to be stable in the gap (though the crossing (+1/−1) lies only 0.07 eV inside the conduction band).", "Counting from the valence-band top, the study from r²SCAN's energies, in HSE06's gap of 2.6 eV, has (+1/0) shallow, about 0.028 eV from the conduction-band bottom by a hydrogen-like model.", "At a charge of +1, it has 4 Se at 2.69 Å, where Mg had 4 Se at 2.53 Å.", "At a charge of −1 it can rearrange, but the best such structure that was found misses being stable by 0.17 eV where it comes nearest: it has 4 Se at 2.69 to 2.80 Å and 2 Zn at 3.06 Å, where Mg had 4 Se at 2.53 Å, and lies 0.3 Å off the site, and 2 Zn atoms have moved 0.9 Å towards the defect's site.", "The defect's own relaxation in DD-RSH-CAM gained 0.01 eV at +1, 0.01 eV at 0, 0.05 eV at −1, 0.10 eV at −2 and 0.08 eV at −3.", "A shallow level's depth isn't the hybrid's own, since the model takes the mass and permittivity that the study in r²SCAN used."]}, "run_times": ["HSE06 single point, with a search for lower states, in our DFT code (48 atoms): 242 s on 8 vCPUs (AMD EPYC).", "HSE06 relaxation, with a search for lower states, in our DFT code, 6 runs (48 atoms): 110 to 1,218 s each on 8 vCPUs (AMD EPYC, Intel Xeon).", "HSE06 band edges of the host in our DFT code, 2 runs (8 atoms): 19 to 29 s each on 16 vCPUs (Intel Xeon).", "HSE06 relaxation of the host's own cell in our DFT code (8 atoms): 14 s on 8 vCPUs (AMD EPYC).", "DD-RSH-CAM single point, with a search for lower states, in our DFT code (48 atoms): 236 s on 8 vCPUs (AMD EPYC).", "DD-RSH-CAM relaxation, with a search for lower states, in our DFT code, 6 runs (48 atoms): 223 to 2,430 s each on 8 vCPUs (AMD EPYC, Intel Xeon).", "DD-RSH-CAM band edges of the host in our DFT code, 2 runs (8 atoms): 21 to 45 s each on 16 vCPUs (Intel Xeon).", "DD-RSH-CAM relaxation of the host's own cell in our DFT code (8 atoms): 32 s on 8 vCPUs (Intel Xeon).", "HSE06 single point of a reference in our DFT code, 2 runs (2 atoms): 21 to 46 s each on 8 vCPUs (AMD EPYC, Intel Xeon).", "r²SCAN single point, with a search for lower states, in our DFT code, 2 runs (48 atoms): 93 to 132 s each on 8 vCPUs (Intel Xeon).", "r²SCAN single point of a reference in our DFT code, 2 runs (2 atoms): 3 to 5 s each on 8 vCPUs (AMD EPYC)."]}